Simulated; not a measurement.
{"formula": "CuPdS4", "space_group": "P-1", "property": "electric field gradients and quadrupole couplings", "method": {"name": "r²SCAN+rVV10", "program": "dft", "known_error": "In our tests on 74 crystals, 83 quadrupole couplings of various elements lay typically 10% from the measured ones, and within 25% four times in five, though small ones can be far off."}, "notes": ["The gradients are for atoms at rest. Vzz is the tensor's principal value of largest size. A coupling is the size of eQVzz/h, for the isotope's tabulated quadrupole moment Q (Stone, IAEA, INDC(NDS)-0833, 2021). A site's number counts its element's sites in the structure's order."], "caution": "Some of these results are doubtful; see the notes after them.", "values": {"sites": {"Cu": {"Vzz_1e21_V_per_m2": -0.55, "asymmetry": 0.62, "Vzz_axis": "at 40° to its shortest bond (to S)", "isotope": "63Cu", "quadrupole_coupling_size_MHz": 2.93, "highest_NQR_line_MHz": 1.56}, "Pd1": {"Vzz_1e21_V_per_m2": null}, "Pd2": {"Vzz_1e21_V_per_m2": null}, "S1": {"Vzz_1e21_V_per_m2": 17.2, "asymmetry": 0.47, "isotope": "33S", "quadrupole_coupling_size_MHz": 28.9, "highest_NQR_line_MHz": 15.0}, "S2": {"Vzz_1e21_V_per_m2": 18.5, "asymmetry": 0.52, "isotope": "33S", "quadrupole_coupling_size_MHz": 31.0, "highest_NQR_line_MHz": 16.2}, "S3": {"Vzz_1e21_V_per_m2": 19.0, "asymmetry": 0.55, "isotope": "33S", "quadrupole_coupling_size_MHz": 31.9, "highest_NQR_line_MHz": 16.8}, "S4": {"Vzz_1e21_V_per_m2": 18.3, "asymmetry": 0.43, "isotope": "33S", "quadrupole_coupling_size_MHz": 30.7, "highest_NQR_line_MHz": 15.8}}}, "structure": {"cell": {"a": 4.903, "b": 5.554, "c": 8.702, "alpha": 90.69, "beta": 103.97, "gamma": 91.63}, "sites": [["Cu", "2i", 0.1303, 0.5125, 0.7107], ["Pd", "1a", 0, 0, 0], ["Pd", "1f", 0.5, 0, 0.5], ["S", "2i", 0.0228, 0.1128, 0.7455], ["S", "2i", 0.1008, 0.3956, 0.0926], ["S", "2i", 0.3278, 0.3906, 0.5049], ["S", "2i", 0.3421, 0.8938, 0.7242]], "relaxed_in": "r²SCAN+rVV10", "starting_structure": "a calculated one from the Alexandria database"}, "ground_state": {"method": "r²SCAN+rVV10", "program": "dft", "energy_above_hull_meV_per_atom": 70, "magnetic_order": "none"}, "notes_on_the_results": {"notes": ["In 10²¹ V/m², Vzz comes out as −5.79 (asymmetry 0.43) at Pd1 and −9.87 (asymmetry 0.03) at Pd2. That isn't given as a value, since it's what is left of large parts that cancel, on which our codes have disagreed.", "By Löwdin's projections, Cu's d orbitals hold 9.65 electrons, and dxy + dx²−y² − (dxz + dyz)/2 − dz² is −0.01, with z along the axis of Vzz. These counts move charge from anions to cations, so they compare only between sites with like neighbours, and to about 0.03 electron. A positive imbalance makes Vzz more positive, but uneven p orbitals, which aren't counted, often outweigh it.", "At S1, S2, S3 and S4, a coarser mesh of k-points may change the gradient by up to a quarter, or by 0.04 × 10²¹ V/m² where it is small.", "The remaining notes are on the crystal's structure and ground state.", "The crystal's relaxation began in space group C2/c with 12 atoms in the primitive cell, and didn't keep that symmetry."]}, "run_times": {"this_property": ["r²SCAN+rVV10 single point with electric field gradients, 2 runs (12 atoms): 75 s (420 k-points) and 2.5 min (792 k-points) on 4 vCPUs (Intel Xeon).", "r²SCAN+rVV10 single point (12 atoms, 420 k-points): 4.7 min on 4 vCPUs (Intel Xeon).", "Together these used 34 vCPU-minutes."]}}